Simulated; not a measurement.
{"material": "amorphous Si₈₃Al₁₇ oxynitride with 56% N", "family": "silicate glasses and oxynitrides", "design": {"base": "Si", "second": "Al", "second_percent": 17, "third": null, "third_percent": 0, "fourth": null, "fourth_percent": 0, "nitrogen": 56}, "nominal_atomic_percent": {"Al": 6.81, "N": 33.56, "O": 26.37, "Si": 33.25}, "method": "One cell of this glass, which learned potentials quenched from the melt and DFT then relaxed. One cell's values scatter about the glass's. Springs kept the hot anions from pairing. So fast a quench leaves more disorder than a real glass has, and the composition may really crystallise or unmix. VASP then calculated the cells in r²SCAN+rVV10 at one k-point, without spin. A cell counts as relaxed if no force is over 0.15 eV/Å. A learned potential proposes how the ions follow a strain or a field, and directions in which it slides are pinned. That can leave one cell's modulus a fifth too high. The moduli are Voigt's averages, an upper bound. Neighbours are counted within 1.32 times the cation's usual distance to its three nearest anions, and their means are over the cations. The mean bond length averages each kind of bond's median. The formation energy is from the elements' crystals and molecules, whose runs had their own cutoff and k-meshes, with no correction. The electrons' responses are plain r²SCAN's. The spectrum is of independent electrons on a finer mesh, with the empty bands raised by HSE06's shift. Tauc's line is fitted where α is 30,000 to 200,000 per cm, and no gap is given where it ends well below the cells' lowest transitions. The index is at 633 nm, from ε∞ in a finite field, with that spectrum's dispersion.", "check_against_measurements": {"summary": "Against measurements on dense films and bulk glasses of oxides and oxynitrides, this method's mean error, and its root-mean-square error in a change, were: density 1% low and 5% (45 cases); Young's modulus 18% low and 21% (29 cases); index 1% high and 3% (34 cases); dielectric constant κ 3% low and 37% (76 cases); Tauc gap 13% low and 23% (31 cases, and 1 with no value). Over amorphous materials of all sorts, they were 1% high and 2% for 50 bond lengths, and 1% high and 13% for 53 coordination numbers. No formation energy or thermal conductivity was compared.", "properties": {"density": {"bar": "met", "least_change_taken_as_resolved": "12%"}, "Young's modulus": {"bar": "missed, with an error in a change of 21% (23% among films), against a bar of 11% and 64% for predicting no change", "least_change_taken_as_resolved": "26%"}, "refractive index": {"bar": "missed, with an error in a change of 4.1% among films, against a bar of 3.5% and 19% for predicting no change", "least_change_taken_as_resolved": "7%"}, "dielectric constant κ": {"bar": "missed, with an error in a change of 37% (45% among films), against a bar of 15% and 90% for predicting no change", "least_change_taken_as_resolved": "45%"}, "Tauc gap": {"bar": "missed, with an error in a change of 23%, against a bar of 9% and 39% for predicting no change", "least_change_taken_as_resolved": "26%"}, "mean bond length": {"bar": "missed, with an error in a change of 2.7% among films, against a bar of 2% and 22% for predicting no change", "least_change_taken_as_resolved": "4%"}, "mean coordination number": {"bar": "missed, with an error in a change of 13% (15% among films), against a bar of 10% and 69% for predicting no change", "least_change_taken_as_resolved": "17%"}}}, "atoms_in_the_cell": {"Al": 7, "N": 33, "O": 27, "Si": 33}, "density_g_per_cm3": 2.895, "youngs_modulus_gpa": 179.301, "mean_coordination": 4.1, "mean_bond_length_angstrom": 1.731, "formation_energy_ev_per_atom": -1.877, "static_dielectric_constant": 6.785, "refractive_index": 1.824, "tauc_gap_ev": 5.365, "bulk_modulus_gpa": 118.471, "shear_modulus_gpa": 71.85, "electronic_dielectric_constant": 3.258, "hse06_gap_between_levels_at_gamma_ev": 4.821, "failures": [], "structure_from_the_learned_potential": {"cubic_cell_side_angstrom": 10.512, "positions_angstrom": {"Al": [[9.925, 7.456, 3.756], [7.511, 9.43, 0.145], [0.251, 10.085, 6.749], [8.53, 3.911, 10.236], [2.116, 4.741, 1.806], [5.092, 1.251, 9.685], [0.495, 5.361, 9.275]], "N": [[10.146, 5.96, 4.807], [3.433, 3.716, 6.387], [3.852, 1.707, 1.81], [9.91, 5.078, 0.083], [5.827, 10.078, 9.931], [4.671, 1.124, 6.365], [10.119, 6.133, 7.767], [6.43, 7.573, 4.398], [0.826, 4.134, 5.854], [5.387, 0.314, 3.848], [9.406, 0.831, 6.741], [2.367, 5.323, 3.632], [5.747, 2.492, 8.465], [0.617, 10.244, 4.938], [10.417, 9.489, 2.695], [8.248, 0.338, 4.114], [8.018, 7.713, 9.719], [8.679, 2.445, 9.007], [9.142, 10.425, 0.171], [10.083, 8.653, 7.763], [4.119, 8.936, 5.583], [6.997, 4.945, 9.805], [6.833, 9.752, 6.083], [8.783, 3.954, 6.614], [4.342, 7.41, 3.143], [0.273, 4.17, 2.621], [1.093, 0.845, 1.218], [7.336, 1.958, 6.268], [3.168, 1.256, 9.661], [6.866, 9.242, 2.026], [2.015, 10.02, 7.513], [5.928, 3.91, 6.032], [2.108, 6.596, 1.354]], "O": [[1.604, 7.846, 3.766], [2.804, 10.053, 3.07], [9.717, 2.479, 0.658], [8.947, 8.376, 4.878], [5.748, 3.558, 2.742], [0.523, 1.155, 9.041], [1.75, 3.096, 0.997], [8.165, 4.134, 1.645], [4.783, 4.983, 8.284], [4.472, 6.281, 5.895], [7.22, 1.587, 2.113], [6.649, 6.669, 1.517], [5.424, 7.277, 9.913], [0.827, 8.802, 0.259], [7.952, 3.501, 4.048], [10.266, 1.756, 3.233], [9.421, 6.617, 2.318], [3.025, 1.736, 4.38], [4.273, 8.672, 8.118], [7.701, 7.33, 6.949], [1.496, 6.937, 9.264], [2.069, 7.556, 6.817], [1.524, 4.171, 8.53], [2.026, 1.96, 7.068], [3.793, 4.527, 1.35], [5.356, 2.961, 0.141], [3.363, 8.67, 10.502]], "Si": [[6.831, 6.588, 10.354], [1.42, 9.467, 3.667], [4.779, 8.743, 9.655], [7.298, 3.143, 2.621], [4.666, 4.868, 6.638], [8.018, 0.451, 5.791], [3.333, 2.069, 5.912], [0.07, 9.972, 1.04], [6.121, 7.755, 2.634], [9.92, 0.267, 3.794], [9.641, 1.363, 9.926], [6.922, 0.173, 2.967], [0.858, 4.864, 4.229], [4.758, 7.48, 4.819], [3.823, 0.797, 3.252], [9.626, 5.149, 1.737], [8.777, 2.324, 7.346], [7.515, 8.194, 5.556], [9.986, 5.155, 6.288], [2.508, 1.582, 0.689], [2.73, 6.835, 2.938], [0.353, 2.435, 1.861], [7.509, 3.592, 5.571], [5.788, 2.334, 6.849], [5.709, 3.997, 9.254], [1.873, 3.703, 7.059], [4.65, 3.247, 1.604], [0.775, 7.477, 7.794], [5.266, 10.225, 5.496], [3.127, 8.837, 7.016], [2.023, 0.876, 8.475], [8.775, 7.574, 8.184], [2.041, 7.752, 0.165]]}}, "structure_relaxed_by_dft": {"cubic_cell_side_angstrom": 10.485, "positions_angstrom": {"Al": [[9.901, 7.468, 3.747], [7.482, 9.403, 0.145], [0.256, 10.066, 6.74], [8.516, 3.892, 10.211], [2.094, 4.722, 1.798], [5.088, 1.256, 9.661], [0.508, 5.348, 9.252]], "N": [[10.12, 5.962, 4.794], [3.415, 3.701, 6.368], [3.846, 1.702, 1.802], [9.884, 5.075, 0.076], [5.81, 10.057, 9.906], [4.651, 1.113, 6.362], [10.097, 6.122, 7.751], [6.414, 7.546, 4.393], [0.809, 4.119, 5.841], [5.384, 0.324, 3.841], [9.388, 0.836, 6.714], [2.365, 5.295, 3.623], [5.745, 2.49, 8.442], [0.64, 10.207, 4.936], [10.393, 9.451, 2.698], [8.238, 0.347, 4.094], [7.994, 7.701, 9.702], [8.661, 2.438, 8.981], [9.11, 10.39, 0.172], [10.052, 8.642, 7.752], [4.102, 8.92, 5.56], [6.993, 4.937, 9.767], [6.82, 9.722, 6.076], [8.746, 3.957, 6.605], [4.339, 7.384, 3.126], [0.261, 4.168, 2.609], [1.071, 0.839, 1.194], [7.309, 1.953, 6.236], [3.169, 1.273, 9.629], [6.85, 9.213, 2.022], [2.019, 9.979, 7.512], [5.901, 3.91, 6.009], [2.099, 6.576, 1.35]], "O": [[1.609, 7.813, 3.763], [2.81, 10.012, 3.043], [9.669, 2.471, 0.664], [8.926, 8.374, 4.879], [5.724, 3.561, 2.745], [0.516, 1.152, 9.009], [1.738, 3.082, 1.006], [8.139, 4.145, 1.634], [4.757, 4.971, 8.268], [4.438, 6.278, 5.889], [7.199, 1.591, 2.098], [6.648, 6.63, 1.525], [5.402, 7.254, 9.92], [0.811, 8.763, 0.248], [7.936, 3.509, 4.033], [10.293, 1.756, 3.251], [9.405, 6.628, 2.307], [3.017, 1.719, 4.365], [4.266, 8.612, 8.099], [7.686, 7.287, 6.935], [1.516, 6.919, 9.231], [2.057, 7.528, 6.777], [1.519, 4.141, 8.517], [2.009, 1.943, 7.046], [3.766, 4.515, 1.317], [5.358, 2.959, 0.145], [3.347, 8.67, 10.482]], "Si": [[6.82, 6.566, 10.332], [1.431, 9.433, 3.661], [4.768, 8.72, 9.639], [7.278, 3.15, 2.609], [4.642, 4.861, 6.619], [8.003, 0.444, 5.77], [3.321, 2.054, 5.898], [0.058, 9.932, 1.036], [6.11, 7.727, 2.627], [9.913, 0.269, 3.802], [9.61, 1.35, 9.902], [6.912, 0.17, 2.955], [0.849, 4.854, 4.219], [4.741, 7.46, 4.804], [3.823, 0.79, 3.236], [9.604, 5.16, 1.725], [8.75, 2.323, 7.32], [7.495, 8.168, 5.554], [9.95, 5.15, 6.27], [2.496, 1.571, 0.686], [2.728, 6.805, 2.93], [0.344, 2.432, 1.856], [7.481, 3.588, 5.553], [5.761, 2.335, 6.827], [5.702, 3.992, 9.231], [1.859, 3.685, 7.038], [4.634, 3.246, 1.598], [0.773, 7.469, 7.772], [5.258, 10.201, 5.488], [3.124, 8.8, 6.997], [2.02, 0.87, 8.458], [8.754, 7.555, 8.172], [2.039, 7.73, 0.164]]}}, "run_times": ["melt and quench on the learned potential PET-MAD-S 1.6 (with VASP's single points, to correct its pressure), 6 runs (97 to 102 atoms): 4,495 to 7,331 s each on 4 vCPUs (AMD EPYC, Intel Xeon).", "r²SCAN+rVV10 relaxation in VASP, 6 runs (97 to 102 atoms): 162 to 518 s each on 16 vCPUs (AMD EPYC, Intel Xeon).", "r²SCAN response to a field in VASP, 4 runs (100 to 102 atoms): 447 to 640 s each on 16 vCPUs (AMD EPYC, Intel Xeon).", "r²SCAN+rVV10 force constants in VASP, 4 runs (100 to 102 atoms): 309 to 667 s each on 16 vCPUs (AMD EPYC, Intel Xeon).", "r²SCAN+rVV10 elastic constants in VASP, 6 runs (97 to 102 atoms): 384 to 663 s each on 16 vCPUs (AMD EPYC, Intel Xeon).", "HSE06 levels in VASP, 4 runs (100 to 102 atoms): 64 to 114 s each on 16 vCPUs (AMD EPYC).", "r²SCAN optical spectrum in VASP, 4 runs (100 to 102 atoms): 347 to 605 s each on 16 vCPUs (AMD EPYC, Intel Xeon)."]}